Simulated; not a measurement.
{"formula": "Li2CuI3", "space_group": "Cc", "property": "relaxed structure and formation energy", "method": {"name": "r²SCAN+rVV10", "program": "our DFT code"}, "notes": ["A learned potential took the relaxation's first steps, and DFT finished it. No distortion of lower symmetry was looked for, except any that an order of spins or orbitals brings, so the crystal may be unstable against one.", "The values with spin–orbit coupling rest on a further run, with no atom moved. All the others leave it out. In our tests on six compounds, our DFT code and VASP differed by 0.01 eV per atom on average in the coupling's effect on the formation energy.", "The hull is built from a list of measured and predicted phases of these elements, in the same method. Most of those were relaxed by a learned potential and then loosely by DFT, which in a few left the potential's cell as it was.", "In our tests the cohesive energies of 22 transition metals missed by 0.4 eV per atom on average, and a compound carries its elements' errors in proportion.", "A label such as Li1 counts that element's sites, in the structure's order.", "The formation energy is relative to bcc Li, fcc Cu and solid I₂.", "Our list of phases has no other structure of this formula, so none was compared.", "r²SCAN binds monovalent Cu in halides too weakly against divalent Cu and the metal, by 0.3 to 0.5 eV for each Cu atom in our tests against measurement. So it makes the real CuCl, CuBr and CuI unstable, and halides with less Cu too stable.", "r²SCAN+rVV10 puts Cu's and Ag's filled d levels too high, so such a compound's gap is typically 1 to 2 eV too narrow, and can close."], "values": {"formation_energy_eV_per_atom": -0.951, "energy_above_hull_meV_per_atom": 24, "cohesive_energy_eV_per_atom": 2.91, "band_gap_eV": 3.06, "gap_is_direct": true, "least_direct_gap_eV": 3.06, "density_g_per_cm3": 4.22, "volume_Å3_per_atom": 30.04, "magnetic_order": "none", "formation_energy_with_spin_orbit_eV_per_atom": -0.935, "band_gap_with_spin_orbit_eV": 2.98, "least_direct_gap_with_spin_orbit_eV": 2.98, "dimensions_of_bonding": 3, "is_polar": true, "nearest_neighbours_Å": {"Cu–I": 2.61, "Li–I": 2.73}, "neighbours": {"Li1": "4 I (3 at 2.73 and 1 at 2.75 Å) [LiI₄ tetrahedron]", "Li2": "4 I (2 at 2.73 and 2 at 2.74 Å) [LiI₄ tetrahedron]", "Cu": "4 I (3 at 2.61 and 1 at 2.62 Å) [CuI₄ tetrahedron]", "I1": "1 Cu at 2.61 Å and 3 Li (2 at 2.73 and 1 at 2.74 Å)", "I2": "1 Cu at 2.62 Å and 3 Li at 2.73 Å", "I3": "2 Cu at 2.61 Å and 2 Li at 2.74 and 2.75 Å"}, "lowest_mixture_of_other_formulas": [{"formula": "LiI", "space_group": "Fm-3m", "share_of_atoms": 0.667, "formation_energy_eV_per_atom": -1.365, "structure_is_from": "the Materials Project"}, {"formula": "Cu4I5", "space_group": "I-4", "share_of_atoms": 0.3, "formation_energy_eV_per_atom": -0.215, "structure_is_from": "OQMD"}, {"formula": "Cu", "share_of_atoms": 0.033}], "energy_above_that_mixture_meV_per_atom": 24}, "structure": {"cell": {"a": 7.605, "b": 13.235, "c": 7.581, "beta": 109.1}, "sites": [["Li", "4a", 0, 0.084, 0], ["Li", "4a", 0.0004, 0.2533, 0.5006], ["Cu", "4a", 0.0008, 0.4197, 0.0006], ["I", "4a", 0.3644, 0.4158, 0.119], ["I", "4a", 0.3795, 0.2428, 0.62], ["I", "4a", 0.3826, 0.0767, 0.1362]], "relaxed_in": "r²SCAN+rVV10", "before_relaxation": {"source": "a calculated one from the Alexandria database", "space_group": "Cc", "cell": {"a": 7.732, "b": 13.437, "c": 7.686, "beta": 109.22}, "sites": [["Li", "4a", 0, 0.0832, 0], ["Li", "4a", 0.0024, 0.2542, 0.502], ["Cu", "4a", 0.0011, 0.4194, 0.002], ["I", "4a", 0.364, 0.415, 0.1184], ["I", "4a", 0.3811, 0.2431, 0.6204], ["I", "4a", 0.3833, 0.0758, 0.1377]]}}, "notes_on_the_results": {"notes": ["Through its 4 I, each Li shares corners with 7 Li (Li–I–Li 105 to 110°) and 5 Cu. Through its 4 I, Cu shares corners with 10 Li and 2 Cu (Cu–I–Cu 113°).", "The relaxed crystal is itself among the listed phases, one from Alexandria.", "No moments survive from a start with parallel spins.", "The band gap is direct, at Γ."], "on_the_method": {"known_error": "On compounds with a large volume per atom in our tests, it missed measured formation enthalpies by 0.06 eV per atom and volumes by 1.7% on average. Its competing phases and elements may have used any of our builds. Put on one zero, their energies agreed within 0.13 meV per atom in nine of ten, but about one magnetic run in fifty ended in another state."}}, "run_times": {"relaxation_and_ground_state": ["The learned potential PET-MAD, first guess at the structure, which DFT may not use (12 atoms): 14 s on 4 vCPUs (Intel Xeon).", "Our DFT code, r²SCAN+rVV10 single point, 2 runs (12 atoms, 3×3×3 k-mesh): 15 s and 26 s (spin-polarised) on 4 vCPUs (Intel Xeon).", "Our DFT code, r²SCAN+rVV10 single point (12 atoms, 5×5×5 k-mesh): 10 s on 16 vCPUs (Intel Xeon).", "Our DFT code, r²SCAN+rVV10 relaxation (12 atoms, 3×3×3 k-mesh, 5 steps): 9 s on 16 vCPUs (Intel Xeon).", "Our DFT code, r²SCAN+rVV10 single point with band energies (12 atoms, 3×3×3 k-mesh, bands at 72 k-points): 15 s on 16 vCPUs (Intel Xeon).", "Our DFT code, r²SCAN+rVV10 single point with band energies (12 atoms, 3×3×3 k-mesh, bands at 13 k-points): 21 s on 4 vCPUs (Intel Xeon).", "Our DFT code, r²SCAN+rVV10+SOC single point with band energies (12 atoms, 3×3×3 k-mesh, bands at 8 k-points): 8 s on 16 vCPUs (AMD EPYC).", "Together these used 16 vCPU-minutes."]}}